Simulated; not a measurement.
{"formula": "Al2Si4O11", "space_group": "P-1", "property": "Bader charges", "method": {"name": "r²SCAN+rVV10, with Bader's analysis of the density", "program": "our DFT code", "known_error": "In our tests on over 100 crystals, our DFT code's and VASP's mean charges of an element differed by 0.01 e in the median, and by about 0.3 e at most, in perchlorates, where our DFT code's match a calculation with all the electrons."}, "notes": ["A Bader charge is not an oxidation state: in a salt it's usually smaller, and in an alloy it also counts how the atoms share the space.", "Our own script averages the atoms' charges, and gives any maximum of the density on a bond between two like atoms of a non-metal or metalloid to those atoms.", "The remaining notes are on the crystal's structure and ground state.", "The gap in r²SCAN+rVV10 is typically 20 to 30% too narrow, by our tests."], "values": {"mean_charges_e": {"Al": 2.59, "Si": 3.35, "O": -1.69}, "mean_basin_volumes_Å3": {"Al": 3.3, "Si": 2.7, "O": 17.4}}, "structure": {"cell": {"a": 5.181, "b": 5.188, "c": 9.363, "alpha": 85.86, "beta": 79.26, "gamma": 61.36}, "sites": [["Al", "2i", 0.1879, 0.1873, -0.0002], ["Si", "2i", 0.2325, 0.5103, 0.7021], ["Si", "2i", 0.4128, 0.137, 0.2993], ["O", "1a", 0, 0, 0], ["O", "2i", 0.0612, 0.2811, 0.3687], ["O", "2i", 0.1163, 0.4895, 0.8749], ["O", "2i", 0.3998, 0.1813, 0.6319], ["O", "2i", 0.4612, 0.6431, 0.6755], ["O", "2i", 0.449, 0.0757, 0.1259]], "relaxed_in": "r²SCAN+rVV10", "starting_structure": "a measured one from the Crystallography Open Database"}, "ground_state": {"method": "r²SCAN+rVV10", "program": "our DFT code", "energy_above_hull_meV_per_atom": 55, "magnetic_order": "none"}, "notes_on_the_results": {"notes": ["The basins leave out 4% of the cell, where the density is under 0.001 electrons per bohr³."]}, "run_times": {"this_property": ["Our DFT code, r²SCAN+rVV10 single point with Bader charges (17 atoms, 196 k-points): 13 s on 16 vCPUs (AMD EPYC)."]}}